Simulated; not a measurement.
{"formula": "Bi2CuScS5", "space_group": "Cmc2_1", "property": "dielectric response", "method": {"name": "r²SCAN perturbation theory, at 0 K", "program": "dft", "known_error": "In our tests of r²SCAN on salts of Pb or Bi, without spin–orbit coupling, the static permittivity was typically 17% from the measured one and up to 68% (12 crystals), and no electronic permittivity under 10 was compared with a measurement."}, "notes": ["r²SCAN can greatly overstate the polar distortion of a salt of Pb or Bi, and the frequencies and the static permittivity may then be well off.", "Our six compounds of Cu had electronic permittivities 15 to 38% too high.", "The indices and the reflectance, at normal incidence, hold well below the gap and above the vibrations, and the polarisability is by Clausius and Mossotti's relation. A single permittivity is a mean over directions, and the single index and the reflectance follow from the mean electronic permittivity. The principal indices are listed lowest first, and the birefringence is their spread.", "Tensors have x along a and y in the plane of a and b, and a Born tensor is that of the atom at its site's listed position, with a row for each direction of the field. An element's sites are numbered in the structure's order.", "The listed frequencies are harmonic, at Γ and transverse, with each degenerate set given once. Stability away from Γ wasn't calculated.", "The static permittivity is for a cell that keeps its shape, so it leaves out any part from a piezoelectric strain.", "The remaining notes are on the crystal's structure and ground state.", "r²SCAN puts Cu's and Ag's filled d levels too high, so such a compound's gap is typically 0.6 to 1.1 eV too narrow, and can close.", "With spin–orbit coupling a gap in r²SCAN is usually too narrow, so it needn't be nearer the real one than the gap without."], "caution": "Some of these results are doubtful; see the notes after them.", "values": {"static_permittivity": 23.3, "electronic_permittivity": 9.38, "ionic_permittivity": 14.0, "refractive_index": 3.06, "principal_refractive_indices": [2.947, 3.033, 3.203], "birefringence": 0.256, "reflectance_below_the_gap": 0.258, "electronic_polarisability_Å3_per_formula_unit": 36.3, "static_permittivity_tensor": [[37.9, 0, 0], [0, 15.3, 0], [0, 0, 16.8]], "electronic_permittivity_tensor": [[10.3, 0, 0], [0, 8.69, 0], [0, 0, 9.2]], "born_charges_e": [{"site": "Bi1", "mean": 3.8, "tensor": [[4.78, 0, 0], [0, 3.43, -0.88], [0, -0.55, 3.2]]}, {"site": "Bi2", "mean": 4.4, "tensor": [[5.49, 0, 0], [0, 3.84, -1.23], [0, 0.03, 3.88]]}, {"site": "Cu", "mean": 0.31, "tensor": [[0.2, 0, 0], [0, 0.25, 0.24], [0, 0, 0.49]]}, {"site": "Sc", "mean": 3.61, "tensor": [[4.75, 0, 0], [0, 2.97, 0.17], [0, 0.39, 3.11]]}, {"site": "S1", "mean": -1.52, "tensor": [[-0.77, 0, 0], [0, -1.84, 0.43], [0, 0.3, -1.94]]}, {"site": "S2", "mean": -2.78, "tensor": [[-3.0, 0, 0], [0, -3.37, -0.42], [0, -0.14, -1.98]]}, {"site": "S3", "mean": -2.97, "tensor": [[-4.08, 0, 0], [0, -1.23, -0.22], [0, 0.61, -3.6]]}, {"site": "S4", "mean": -2.7, "tensor": [[-3.71, 0, 0], [0, -1.86, -0.05], [0, -0.45, -2.52]]}, {"site": "S5", "mean": -2.16, "tensor": [[-3.65, 0, 0], [0, -2.19, -0.4], [0, 0.43, -0.64]]}], "infrared_active_frequencies_cm-1": [33, 39, 51, 53, 60, 63, 69, 80, 85, 90, 101, 108, 113, 117, 118, 150, 154, 191, 198, 200, 206, 211, 212, 221, 228, 229, 244, 250, 252, 262, 265, 274, 279, 284, 285, 287, 296, 310, 311, 321, 328, 331], "permittivity_that_each_adds": [0.69, 0.04, 0.11, 0.0, 3.59, 0.01, 0.0, 0.07, 0.43, 0.38, 0.91, 0.34, 0.4, 0.13, 0.01, 0.59, 0.01, 0.12, 3.41, 0.1, 0.01, 0.04, 0.08, 0.02, 0.02, 0.08, 0.5, 0.36, 0.24, 0.01, 0.04, 0.57, 0.04, 0.48, 0.0, 0.01, 0.08, 0.01, 0.02, 0.01, 0.02, 0.02], "other_optical_frequencies_cm-1": [28, 37, 73, 120, 183, 216, 227, 246, 285], "highest_polar_longitudinal_frequency_cm-1": 335}, "structure": {"cell": {"a": 3.858, "b": 18.015, "c": 11.898}, "sites": [["Bi", "4a", 0, 0.092, 0], ["Bi", "4a", 0, 0.1474, 0.4049], ["Cu", "4a", 0, 0.4264, 0.1854], ["Sc", "4a", 0, 0.1989, 0.7363], ["S", "4a", 0, 0.0593, 0.7858], ["S", "4a", 0, 0.2911, 0.389], ["S", "4a", 0, 0.3099, 0.0961], ["S", "4a", 0, 0.3462, 0.7497], ["S", "4a", 0, 0.4934, 0.0234]], "relaxed_in": "r²SCAN", "starting_structure": "a calculated one from the Alexandria database"}, "ground_state": {"method": "r²SCAN", "program": "dft", "energy_above_hull_meV_per_atom": 21, "magnetic_order": "none"}, "notes_on_the_results": {"notes": ["The k-mesh may be coarse for the vibrations. It wasn't refined further, since a small error in their forces would change the static permittivity by under 4%.", "The least direct gap is only 1.07 eV in r²SCAN, whose gaps are usually too narrow, and spin–orbit coupling is left out, so the electronic permittivity and the figures that follow from it may be far off.", "Of the 14.0 that the ions add to the mean permittivity, 3.59 comes from the vibration at 60 cm⁻¹ (kinetic energy 33% Cu, 32% Bi, 24% S and 11% Sc) and 3.41 from that at 198 cm⁻¹ (64% S and 32% Sc). The lowest vibration that adds 0.1 or more is at 33 cm⁻¹ (94% Bi), and adds 0.69. The polar vibrations' mean frequency, weighted by what each adds and taken over inverse squares, is 80 cm⁻¹.", "The lowest optical vibration's kinetic energy is 92% Bi, and the highest one's 94% S."]}, "run_times": {"this_property": ["r²SCAN DFPT Γ-point phonons, permittivity and Born charges with their ground state (18 atoms, 81 k-points, further k-points of its own for the field's response): 4.8 min on 16 vCPUs (Intel Xeon)."]}}